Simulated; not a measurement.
{"formula": "CuInTe2", "space_group": "I-42d", "property": "point defect", "of": {"defect": "Cu on In's site"}, "method": {"name": "r²SCAN+rVV10 supercell at one k-point, searched from several starting structures in PBEsol, corrected for its size, and set against HSE06's band edges", "program": "VASP 6.6.1, with our DFT code for the band edges and the permittivity, and pydefect 0.10.1 for the correction", "known_error": "This sort of defect wasn't checked systematically, but donors' levels deeper than 0.1 eV were 0.4 eV from measured ones on average, and anion vacancies' 0.6 eV; formation energies were 0.5 eV off for Schottky and Frenkel pairs, nearly all in halides, and a like calculation of neutral oxygen vacancies was 0.8 eV off."}, "notes": ["Where Cu has a partly filled d or f shell, its levels are less sure, since r²SCAN misplaces such a shell.", "Only the nearest neighbours are listed, so longer bonds may be left out.", "The remaining notes are on the crystal's structure and ground state.", "The ground state's two gaps alone don't show whether spin–orbit coupling has inverted the bands.", "r²SCAN+rVV10 puts Cu's and Ag's filled d levels too high, so such a compound's gap is typically 0.6 to 1.1 eV too narrow, and can close.", "With spin–orbit coupling a gap in r²SCAN+rVV10 is usually too narrow, unless the bands are inverted, so it needn't be nearer the real one than the gap without."], "caution": "Some of these results are doubtful; see the notes after them.", "values": {"host_band_gap_eV": 1.02, "stable_charges": [0, -1, -2], "further_charges_may_be_stable": true, "transition_levels": [{"charges": "0/-1", "above_valence_band_eV": null, "below_conduction_band_eV": null}, {"charges": "-1/-2", "above_valence_band_eV": null, "below_conduction_band_eV": null}], "formation_energy_with_fermi_level_at_valence_band_top_eV": {"0": null, "-1": null, "-2": 1.29}, "formation_energy_with_fermi_level_in_mid_gap_eV": null, "growth_for_these_energies": {"favours_the_defect": "most", "chemical_potentials_from_elements_at_0_K_eV": {"Cu": -0.13, "In": -1.19}, "in_equilibrium_with": ["solid CuTe from the Materials Project"]}, "opposite_growth": {"chemical_potentials_from_elements_at_0_K_eV": {"Cu": 0.0, "In": -0.42}, "in_equilibrium_with": ["solid InTe (structure by analogy)"], "adds_to_formation_energy_eV": 0.63}, "unpaired_electrons": {"-1": 1, "-2": 0}}, "structure": {"cell": {"a": 6.197, "c": 12.416}, "sites": [["Cu", "4a", 0, 0, 0], ["In", "4b", 0, 0, 0.5], ["Te", "8d", 0.2157, 0.25, 0.125]], "relaxed_in": "r²SCAN+rVV10", "starting_structure": "a measured one from the Crystallography Open Database"}, "ground_state": {"method": "r²SCAN+rVV10", "program": "our DFT code", "energy_above_hull_meV_per_atom": 0, "magnetic_order": "none"}, "notes_on_the_results": {"notes": ["Charges from +2 to −4 were calculated, in a supercell of 48 atoms whose images lie 11.6 Å apart. There, at one mean-value k-point, away from Γ, VASP relaxed 18 defect structures with PBEsol, and then, with r²SCAN+rVV10, the best at each charge that the defect held. A relaxation stops, often at its first step in the second functional, once it is predicted to gain under 4 meV more in the first or 8 meV in the second, and that gain is counted. One that runs out of steps may have up to 50 meV left. The size correction (after Kumagai and Oba) uses a static permittivity of 12.0 to 12.4 by axis, from our DFT code's perturbation theory with r²SCAN. That functional gives this crystal a direct gap of only 0.48 eV, so the permittivity is a rough one, from a coarse k-mesh that avoids the points of high symmetry.", "Aligned by the mean electrostatic potential, HSE06's valence-band top lies 0.39 eV below r²SCAN+rVV10's, and its conduction-band bottom 0.16 eV above r²SCAN+rVV10's, whose gap is 0.47 eV with the supercell's settings. These values leave out spin–orbit coupling, which narrows the ground state's gap by 0.18 eV. Unless it is said below, a deep level stays put while those edges move, so its depth changes by that edge's shift.", "The level (0/−1) isn't given: a further hole may well be held like the one before it, but this method can't show how deeply. It isn't known whether the defect can turn positive. It isn't clear whether one of its orbitals shifts with a band edge from r²SCAN to HSE06, which leaves its level (−1/−2) unsettled.", "At a charge of −2, it has 4 Te at 2.59 Å, where In had 4 Te at 2.81 Å. At a charge of −1, with one unpaired electron and 52% of the atoms' spin on four Cu and two Te, it has 4 Te at 2.58 to 2.61 Å, where In had 4 Te at 2.81 Å.", "At a charge of −2 the defect can capture a hole from the valence-band top, which frees 0.66 eV. Its luminescence isn't settled, since its level (−1/−2) turns on whether one of its orbitals moves with a band edge, which is in doubt, so these numbers are only for information. The atoms then move, by 1.2 amu^½ Å in mass-weighted distance, and give 0.04 eV to phonons, so the emission peaks at 0.61 eV. Of that relaxation, 0.02 eV is the correction for the cell's size, mostly for the ions' polarisation beyond it. The motion and its forces are only those within the cell. They relax too little within the cell for the phonons' energy to be told from noise, but by a classical estimate the band is 0.11 eV wide at half its height at 300 K. As it came, that energy is 17 meV, for a Huang–Rhys factor of 2.7, which is only for information. The two states' parabolas cross 2.1 eV up, which is the classical barrier to capture without light. Any error in HSE06's gap passes into these energies.", "These further numbers aren't settled. By r²SCAN+rVV10's own states, at +2, +1, 0, −1 and −2, (0/−1) lies 0.52 eV inside the valence band. A carrier in a wide orbital is counted from its band edge there, and moves with it from r²SCAN to HSE06. The energy of so spread a hole depends on the cell. At its one k-point, the perfect crystal's highest filled level lies 0.35 eV below the valence-band top.", "These numbers aren't settled, and are only for information. With the Fermi level at the valence-band top, the formation energy came out at 0.60 eV or less at a charge of 0 and 0.64 eV at −1. A bound isn't a run's energy, but that of the next charge with a weakly bound carrier added. Counted from the valence-band top, the runs put the level (−1/−2) at 0.66 eV. In mid-gap the formation energy came out at 0.12 eV.", "With the Fermi level at the valence-band top, the formation energy is 2.13 eV at a charge of +2 and 1.50 eV at +1. By these runs those charges are never stable, and in a larger cell the defect may not keep them.", "With the Fermi level less than 0.38 eV below the conduction-band bottom its energy is below zero, so it would form until it had pushed the Fermi level back."]}, "run_times": {"this_property": ["Our DFT code, r²SCAN single point, 2 runs (8 atoms): 7 s (36 k-points) and 10 s (144 k-points) on 4 vCPUs (AMD EPYC).", "Our DFT code, r²SCAN single point with band energies, 3 runs (8 atoms): from 9 s (75 k-points, bands at 4 k-points) to 18 s (5×5×5 k-mesh, bands at 61 k-points) on 4 vCPUs (AMD EPYC), summing to 38 s.", "Our DFT code, HSE06 single point with band energies (8 atoms, 75 k-points, bands at 1 k-point): 62 s on 16 vCPUs (AMD EPYC).", "Our DFT code, r²SCAN DFPT permittivity and Born charges with their ground state (8 atoms, 32 k-points): 6.4 min on 4 vCPUs (AMD EPYC).", "Our DFT code, r²SCAN DFPT Γ-point phonons with their ground state (8 atoms, 32 k-points): 18 min on 4 vCPUs (AMD EPYC).", "pydefect, finite-size charge corrections, 20 runs: 2 s each on 4 vCPUs (AMD EPYC), summing to 40 s.", "Its runs, timed or not, include those on the perfect crystal, and any on an element, but not those behind its hull of competing phases."]}}